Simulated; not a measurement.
{"formula": "TaRhGe", "space_group": "F-43m", "property": "elastic stiffness", "method": {"name": "r²SCAN, from the stresses under strains of about 1% with the atoms relaxed, at 0 K", "program": "dft", "known_error": "In our tests of r²SCAN on semiconductors and insulators without moments, the bulk modulus was typically 6% from the measured one (167 crystals), and the shear modulus 4%, mostly too high (57)."}, "notes": ["The constants are the independent ones, in Voigt's notation.", "The first three moduli are a polycrystal's, as Hill's means of Reuss's and Voigt's bounds, and they give the sound speeds and the Debye temperature. The hydrostatic bulk modulus is a single crystal's, in the limit of zero pressure. The minimum conductivity is Cahill's estimate of what vibrations alone would carry in the same solid fully disordered, at high temperature, and isn't the crystal's.", "An elastically stable crystal can still have unstable vibrations.", "The values leave out spin–orbit coupling.", "The remaining notes are on the crystal's structure and ground state.", "In an intermetallic compound, boride, carbide or silicide of a transition metal, the gap in r²SCAN can be too wide as well as too narrow."], "structure": {"cell": {"a": 5.935}, "sites": [["Ta", "4a", 0, 0, 0], ["Rh", "4c", 0.25, 0.25, 0.25], ["Ge", "4b", 0.5, 0.5, 0.5]], "relaxed_in": "r²SCAN", "starting_structure": "a calculated one from the Alexandria database"}, "values": {"bulk_modulus_GPa": 200, "shear_modulus_GPa": 78.9, "young_modulus_GPa": 209, "poisson_ratio": 0.33, "elastically_stable": true, "elastic_constants_GPa": {"C11": 274, "C12": 164, "C44": 101}, "density_g_per_cm3": 11.3, "hydrostatic_bulk_modulus_GPa": 200, "bulk_modulus_bounds_GPa": [200, 200], "shear_modulus_bounds_GPa": [75.5, 82.4], "universal_anisotropy_index": 0.45, "bulk_over_shear_modulus": 2.54, "young_moduli_along_x_y_z_GPa": [151, 151, 151], "linear_compressibilities_along_x_y_z_per_TPa": [1.66, 1.66, 1.66], "longitudinal_sound_speed_km_per_s": 5.19, "transverse_sound_speed_km_per_s": 2.64, "mean_sound_speed_km_per_s": 2.96, "debye_temperature_K": 340, "minimum_lattice_thermal_conductivity_W_per_m_K": 0.87}, "ground_state": {"method": "r²SCAN", "program": "dft", "energy_above_hull_meV_per_atom": 0, "magnetic_order": "none"}, "run_times": {"this_property": ["r²SCAN relaxation in a fixed cell for the elastic constants, 2 runs (3 atoms, 7×7×7 k-mesh, 4 steps): 16 to 17 s each on 4 vCPUs (AMD EPYC)."]}}